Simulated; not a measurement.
{"formula": "MnRh3Al2", "space_group": "P-3m1", "property": "optical response and colour of a metal", "method": {"name": "r²SCAN", "program": "dft", "known_error": "In our tests on 21 metals, its reflectance near 633 nm missed the measured one by 4 percentage points in the median, but by 19 to 28 in copper, TiN and AuAl₂, and in an earlier test by 38 in VN."}, "notes": ["The spectrum is that of independent particles, without local fields or spin–orbit coupling. The free electrons' damping isn't calculated, but taken as 0.1 eV. The transitions between bands are smeared by 0.1 eV, and their lifetimes, which would smooth peaks and dips, are left out.", "A reflectance is a flat surface's at normal incidence, and the colour is that of its mirror reflection in daylight. They and ε are means over polarisations. The film is free-standing and has that mean ε, and the sunlight is AM1.5G. The sphere is far smaller than the wavelength, and a value for a range is a mean over photon energy.", "These are the figures of the magnetic order that is given, and can change much with that order. The plasma energy and colour can be far off if the moments are false.", "The lowest plasmon is taken as the first energy at which ε₁ rises through zero with an ε₂ under 2, or under 5 if that zero is sharp. The strongest peak of energy loss can lie far higher. Over 8 eV ε₁ often grazes zero, so the plasmon can be many eV wide, and another zero could have counted. Its energy hasn't been tested against measurement.", "The remaining notes are on the crystal's structure and ground state.", "r²SCAN can give a metal moments that are too large, or that the real one lacks, and can choose the wrong order."], "values": {"unscreened_plasma_energy_of_free_electrons_eV": 4.5, "least_unscreened_plasma_energy_over_polarisations_eV": 4.12, "polarisation_of_plasmon_and_onset": "across c", "lowest_plasmon_eV": 19.59, "interband_onset_eV": null, "reflectance_percent": {"450 nm": 46, "550 nm": 49, "633 nm": 49, "650 nm": 49}, "permittivity_at_633_nm": {"ε1": 3.9, "ε2": 18}, "interband_ε2": {"0.5 eV": 24, "0.75 eV": 22, "1 eV": 19, "1.25 eV": 22, "1.5 eV": 22, "2 eV": 18, "3 eV": 12, "5 eV": 6.6}, "colour_CIELAB": {"L*": 75, "a*": -1, "b*": 3, "C*": 3}, "sunlight_absorbed_by_an_opaque_piece_percent": 47, "daylight_through_a_10_nm_film_percent": 25, "width_of_hyperbolic_range_eV": 0.0, "absorption_of_a_small_sphere_in_water_um2_per_um3": {"400 to 700 nm": 15, "700 to 1350 nm": 6.1}, "mean_interband_ε2_from_800_to_2500_nm": 22}, "structure": {"cell": {"a": 4.234, "c": 5.205}, "sites": [["Mn", "1a", 0, 0, 0], ["Rh", "1b", 0, 0, 0.5], ["Rh", "2d", "1/3", "2/3", 0.1744], ["Al", "2d", "1/3", "2/3", 0.6727]], "relaxed_in": "r²SCAN", "starting_structure": "a guess, made by putting other elements into another crystal's structure, and relaxing or resizing it with learned potentials"}, "ground_state": {"method": "r²SCAN", "program": "dft", "energy_above_hull_meV_per_atom": 0, "magnetic_order": "ferromagnetic"}, "notes_on_the_results": {"notes": ["The free electrons' plasma energy is 4.50 eV (4.7 across c and 4.1 along c). The plasmon is given for light polarised across c, where the crystal conducts best. That polarisation's ε₁ first rises through zero at 1.05 eV, but with an ε₂ of 22 that is too damped to count as a plasmon. The lowest zero that is sharp, or has little loss, is the plasmon at 19.59 eV.", "Up to 8 eV, the mean ε₂ of the transitions between bands has a local peak of 23 at 1.4 eV. For light polarised across c, the ε₂ of the transitions between bands is already over 1 at 0.3 eV, the lowest energy that is looked at, so no onset is given. A clear window, in which it stays under 1 just above the plasmon, is looked for only where the plasmon lies under 5 eV.", "The absorption of a small sphere of it in water has no strong, clear peak between 0.5 and 5 eV, but rises to 67 μm² per μm³ by 5 eV. The sphere's plasmon needs ε₁ near −3.5 and a small ε₂.", "From 5.49 eV to 5.87 eV, ε₁ is negative for one polarisation and positive for another, and that is the widest of several such stretches. But to count as hyperbolic it has to be larger in size than ε₂ in both, and no such range is 0.05 eV wide. Within that stretch it comes nearest at 5.81 eV, where ε is 0.27 + 6.2i across c and −0.29 + 6.3i along c."]}, "run_times": {"this_property": ["r²SCAN single point with independent-particle optics (6 atoms, 1,152 k-points, 86 bands, k·p interpolation between the k-points, spin-polarised): 2.2 min on 4 vCPUs (AMD EPYC)."]}}